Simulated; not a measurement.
{"formula": "SrHI3O9", "space_group": "P2_1/c", "property": "the gap and the moments in a hybrid functional", "method": {"name": "a hybrid functional, starting from the crystal as relaxed in r²SCAN", "program": "dft", "settings": {"hybrid": "r2SCANh"}, "run_in": "r²SCANh", "as_run": ["The DFT code calculated the crystal as relaxed in r²SCAN, with no atom moved, in r²SCANh, which has 10% exact exchange at every range, with the rest of exchange and correlation from r²SCAN."], "in_general": "Bands and any moments are made self-consistent in the hybrid from the ground state's magnetic order, with atoms held and without spin–orbit coupling. The less a crystal screens, the more exact exchange it needs. In our tests against 125 nonmagnetic solids' measured gaps, HSE06 was mostly nearer where PBE0 gave under 5 eV, which averaged 0.5 too wide. PBE0 was nearer above. Beyond 6.5 eV both fell short. The DFT code gives the levels and the moments, and our own scripts find the band edges among them."}, "notes": ["The DFT code calculated the crystal as relaxed in r²SCAN, with no atom moved, in r²SCANh, which has 10% exact exchange at every range, with the rest of exchange and correlation from r²SCAN."], "values": {"band_gap_by_r²SCANh_in_eV": 4.45}, "structure": {"cell": {"a": 7.085, "b": 16.1, "c": 7.385, "beta": 93.13}, "sites": [["Sr", "4e", 0.2401, 0.0437, 0.376], ["H", "4e", 0.0545, 0.63, 0.8138], ["I", "4e", 0.1515, 0.2307, 0.0324], ["I", "4e", 0.2667, 0.5256, 0.3772], ["I", "4e", 0.3814, 0.6859, 0.8641], ["O", "4e", 0.1147, 0.5144, 0.1736], ["O", "4e", 0.1401, 0.1849, 0.259], ["O", "4e", 0.1528, 0.1628, 0.6152], ["O", "4e", 0.1764, 0.0547, 0.0191], ["O", "4e", 0.1785, 0.6114, 0.769], ["O", "4e", 0.2198, 0.7455, 0.4695], ["O", "4e", 0.4094, 0.2213, 0.0129], ["O", "4e", 0.4459, 0.615, 0.0454], ["O", "4e", 0.478, 0.0245, 0.8011]], "relaxed_in": "r²SCAN", "starting_structure": "a calculated one from the Open Quantum Materials Database"}, "notes_on_the_results": {"notes": ["Band gap (r²SCANh): 4.45 eV, direct, at the zone-boundary point k = (0.5, 0, 0). r²SCAN's own gap is 3.70 eV, and direct. Here k is in the reciprocal axes of the conventional cell."]}, "run_times": {"this_calculation": ["r²SCANh single point with band energies (56 atoms, 8 k-points, bands at 4 k-points): 88 s on 32 vCPUs (Intel Xeon)."]}}